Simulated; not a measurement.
{"formula": "Mn3Ir5", "space_group": "Cmmm", "property": "orbital make-up of the electronic states", "method": {"name": "r²SCAN, with Löwdin's projections of the states", "program": "our DFT code", "known_error": "In our tests on 61 crystals, our DFT code and VASP agreed within 0.05 eV on a centre and 1 point on a share nine times in ten, but another choice of orbitals often changes a share by 10 to 60% of itself, and typically moves a centre by 0.1 eV, or by 0.3 for an early metal's d and 0.7 for a metal's p."}, "notes": ["Our DFT code projects the states on free atoms' orbitals, made orthogonal by Löwdin's method, and our own script averages over energy, so counts and shares are approximate.", "A shell's centre is the mean energy of the middle 80% of its filled states, over all its element's atoms, and its marks are the means around their 10% and 90% points. Its count includes its share of the bonds, so a formally empty shell has one too.", "Energies are from the Fermi level, and states are counted down to −12 eV. A shell may have gaps between its marks, so its centre is a mean and needn't be a level. Weight in a distant band can pull a mark far out, and the centre too.", "Densities of states are of both spins, and are converged to about 5%, except beside narrow peaks and in dips. Those at the Fermi level are averaged over about 0.1 eV, so beside a steep edge they take in its tail.", "The rest of the states lies in shells that aren't named, such as most elements' outer s, or in no orbital, as between the atoms. Most metals' empty p shells aren't projected on, so their neighbours' counts and shares take in part of that weight.", "These states are calculated without spin–orbit coupling, which would split Ir 5d.", "The remaining notes are on the crystal's structure and ground state.", "r²SCAN can give a metal moments that are too large, or that the real one lacks, and can choose the wrong order.", "r²SCAN's large moments on Mn made several metals' volumes over 5% too large in our tests."], "values": {"filled_shells": {"Mn 3d": {"electrons_per_atom": 5.6, "centre_eV": -3.13, "lower_mark_eV": -5.5, "upper_mark_eV": -1.1}, "Ir 5d": {"electrons_per_atom": 7.9, "centre_eV": -3.58, "lower_mark_eV": -6.2, "upper_mark_eV": -0.9}}, "states_at_the_fermi_level_per_eV_per_atom": 0.77, "mean_states_per_eV_per_atom_in_ranges_from_the_fermi_level": {"−1.5 to 0 eV": 0.86, "−0.3 to 0 eV": 0.73, "0 to 0.3 eV": 0.89, "0 to 1.5 eV": 0.68}, "shares_at_the_fermi_level_percent": {"Ir 5d": 72, "Mn 3d": 21, "the rest": 7}, "states_at_the_fermi_level_per_eV_per_atom_of_its_element": {"Mn 3d": 0.44, "Ir 5d": 0.89}}, "structure": {"cell": {"a": 7.438, "b": 7.696, "c": 3.849}, "sites": [["Mn", "2a", 0, 0, 0], ["Mn", "4j", 0, 0.2565, 0.5], ["Ir", "2b", 0.5, 0, 0], ["Ir", "4e", 0.25, 0.25, 0], ["Ir", "4h", 0.2467, 0, 0.5]], "relaxed_in": "r²SCAN", "starting_structure": "a calculated one from the Alexandria database"}, "ground_state": {"method": "r²SCAN", "program": "our DFT code", "energy_above_hull_meV_per_atom": 37, "magnetic_order": "ferrimagnetic"}, "notes_on_the_results": {"notes": ["Within 1.5 eV of the Fermi level the density of states, per eV and atom and averaged over about 0.1 eV, is highest (1.20) at the lower end of that range. Within 1.5 eV of the Fermi level it is lowest (0.38) at +0.75 eV."]}, "run_times": {"this_property": ["Our DFT code, r²SCAN single point with density of states (8 atoms, 441 k-points, 2,448-point k-mesh for the density of states, spin-polarised): 31 s on 16 vCPUs (AMD EPYC)."]}}